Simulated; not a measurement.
{"formula": "C5H6N2O4", "space_group": "P-1", "property": "effective masses", "method": {"name": "r²SCAN+rVV10 without spin–orbit coupling or phonons, as the bare bands' conductivity masses, averaged over each edge's carriers at 300 K", "program": "The DFT code and BoltzTraP2 26.3.1"}, "notes": ["A carrier's mass is the harmonic mean over directions.", "The distance to the next band is the least at one k-point, among the states within 0.1 eV of the edge.", "A density-of-states mass gives the effective density of states at 300 K, and can lie under the conductivity mass where a band isn't parabolic.", "Values are capped at 50 mₑ. A heavier mass is only rough, and the interpolation's noise can make it far too light.", "Coordinates of k are in the reciprocal axes of the conventional cell.", "The remaining notes are on the crystal's structure and ground state.", "In a crystal of molecules, the gap in r²SCAN+rVV10 was typically 35 to 45% narrower than by G₀W₀ in our tests."], "caution": "The crystal's structure or ground state is in some doubt; see the notes after the results.", "values": {"electron_mass_mₑ": 3.6, "electron_masses_by_direction_mₑ": {"at 2° from a": 1.3, "at 13° from the normal to the ab plane": 16, "at 14° from b": "over 50"}, "electron_density_of_states_mass_mₑ": 4.9, "effective_density_of_conduction_states_at_300_K_per_cm3": 2.7e+20, "conduction_bottom_at": "zone-boundary point k = (0, 0.5, −0.5)", "distance_to_the_next_conduction_band_eV": 0.07, "hole_mass_mₑ": 29, "hole_masses_by_direction_mₑ": {"at 14° from the normal to the ac plane": 18, "at 38° from [101]": 29, "at 18° from [10−1]": "over 50"}, "hole_density_of_states_mass_mₑ": 16, "effective_density_of_valence_states_at_300_K_per_cm3": 1.6e+21, "valence_top_at": "zone-boundary point k = (0.5, −0.5, 0)", "distance_to_the_next_valence_band_eV": 0.23}, "structure": {"cell": {"a": 3.505, "b": 9.761, "c": 10.253, "alpha": 117.59, "beta": 93.87, "gamma": 94.75}, "sites": [["C", "2i", -0.0181, 0.2541, 0.1658], ["C", "2i", 0.1078, 0.5069, 0.3213], ["C", "2i", 0.1543, 0.361, 0.3073], ["C", "2i", 0.2884, 0.177, 0.7443], ["C", "2i", 0.4371, 0.0296, 0.7382], ["H", "2i", 0.0478, 0.8711, 0.8915], ["H", "2i", 0.192, 0.4314, 0.8322], ["H", "2i", 0.1937, 0.6235, 0.4105], ["H", "2i", 0.1658, 0.9164, 0.5418], ["H", "2i", 0.314, 0.7042, 1.0025], ["H", "2i", 0.2967, 0.3333, 0.3868], ["O", "2i", 0.0713, 0.1618, 0.6363], ["O", "2i", 0.3277, 0.8992, 0.6145], ["O", "2i", 0.3584, 0.9658, 0.1593], ["O", "2i", 0.3993, 0.3023, 0.8616], ["N", "2i", 0.081, 0.5136, 0.8055], ["N", "2i", 0.1574, 0.6664, 0.8989]], "relaxed_in": "r²SCAN+rVV10", "starting_structure": "a measured one from the Crystallography Open Database"}, "ground_state": {"method": "r²SCAN+rVV10", "program": "dft", "energy_above_hull_meV_per_atom": 210, "magnetic_order": "none"}, "notes_on_the_results": {"notes": ["Electrons, whose edge lies at the zone-boundary point k = (0, 0.5, −0.5): 1.34 mₑ at 2° from a, 16.4 at 13° from the normal to the ab plane and 55 at 14° from b, with a harmonic mean of 3.63. Their density-of-states mass, with all bands and valleys, is 4.86 mₑ. At the edge's own wavevector, the next band lies 0.16 eV higher. Among the states within 0.1 eV of the edge, that vertical distance falls to about 0.07 eV.", "Holes, whose edge lies at the zone-boundary point k = (0.5, −0.5, 0): 17.9 mₑ at 14° from the normal to the ac plane, 29.4 at 38° from [101] and 69 at 18° from [10−1], with a harmonic mean of 28.8. Their density-of-states mass, with all bands and valleys, is 16.2 mₑ. At the edge's own wavevector, the next band lies 0.28 eV lower. Among the states within 0.1 eV of the edge, that vertical distance falls to about 0.23 eV.", "The remaining notes are on the crystal's structure and ground state.", "Its volume ends 8% smaller and its cell's a ends 6% shorter than in the measured structure from which it began. The calculation leaves out thermal and zero-point expansion.", "Another structure of this formula, a measured one (COD 2014996) in space group Pnma, made of separate C₅H₆O₄N₂ molecules, lies 47 meV per atom below the crystal."], "on_the_method": {"known_error": "We have no test on crystals of molecules or on bands as narrow as its electrons' and holes', whose masses depend strongly on the functional, and whose real carriers often hop as small polarons."}}, "run_times": {"this_property": ["r²SCAN+rVV10 single point with band energies, 4 runs (34 atoms, 40 k-points): from 11 s (bands at 98 k-points) to 18 s (bands at 320 k-points) on 16 vCPUs (AMD EPYC), summing to 62 s.", "BoltzTraP2, band interpolation and Boltzmann transport (34 atoms, 4 bands, 307 irreducible k-points): 5 s on 4 vCPUs (AMD EPYC).", "Together these used 17 vCPU-minutes."]}}